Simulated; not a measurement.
{"formula": "GeO2", "space_group": "P4_2/mnm", "property": "point defect", "of": {"defect": "S on O's site"}, "method": {"name": "DD-RSH-CAM supercell at one k-point, with the atoms held where r²SCAN left them after a search in PBEsol, and corrected for its size", "program": "VASP 6.6.1, with our DFT code for the band gap and the permittivities, and pydefect 0.10.1 for the correction", "known_error": "This sort of defect wasn't checked systematically, but donors' levels deeper than 0.1 eV were 0.4 eV from measured ones on average, and anion vacancies' 0.2 eV."}, "notes": ["Charges from +2 to −2 were calculated, in a supercell of 96 atoms whose images lie 10.5 Å apart. There, at one mean-value k-point, away from Γ, VASP relaxed 13 defect structures with PBEsol, and then, with r²SCAN, the best at each charge that the defect held. A relaxation stops, often at its first step in the second functional, once it is predicted to gain under 4 meV more in the first or 8 meV in the second, and that gain is counted. One that runs out of steps may have up to 50 meV left. The size correction (after Kumagai and Oba) uses a static permittivity of 10.4 to 14.1 by axis.", "An electron that might trap itself beside it wasn't sought. Only the nearest neighbours are listed, so longer bonds may be left out.", "In our tests on nine oxides of Zn, Cd or main-group metals, DD-RSH-CAM's gap was always wider than the measured one, by 0.7 eV on average. So this gap may be too wide, and levels may lie nearer one edge or both than is given.", "The remaining notes are on the crystal's structure and ground state.", "The gap in r²SCAN is typically 20 to 30% too narrow, by our tests."], "caution": "Some of these results are doubtful; see the notes after them.", "values": {"host_band_gap_eV": 5.13, "stable_charges": [1, 0], "transition_levels": [{"charges": "+1/0", "above_valence_band_eV": 2.32, "below_conduction_band_eV": 2.81}]}, "structure": {"cell": {"a": 4.411, "c": 2.87}, "sites": [["Ge", "2a", 0, 0, 0], ["O", "4f", 0.306, 0.306, 0]], "relaxed_in": "r²SCAN", "starting_structure": "a calculated one from the Materials Project"}, "ground_state": {"method": "r²SCAN", "program": "our DFT code", "energy_above_hull_meV_per_atom": 0, "magnetic_order": "none"}, "notes_on_the_results": {"notes": ["VASP then ran DD-RSH-CAM on three of the defect's structures and on the perfect cell, with the atoms held. Those are the states that were stable in r²SCAN or might become so, and the hybrid hasn't tested any other charge. The valence-band top is the perfect cell's highest level, moved by r²SCAN's step from its k-point to the true top, and the gap of 5.1 eV is DD-RSH-CAM's by our DFT code. DD-RSH-CAM's share of exact exchange falls from 100% at short range to 25% at long range, which is the inverse of the crystal's electronic permittivity, and is half way between at 0.3 Å.", "As the Fermi level rises through the gap, the defect's charge goes from +1 to 0. (+1/0) lies 2.32 eV above the valence-band top and 2.81 eV below the conduction-band bottom. No negative state was found to be stable in the gap.", "Counting from the valence-band top, the study from r²SCAN's energies, in HSE06's gap of 3.7 eV, has (+2/+1) at 0.28 eV; (+1/0) at 1.53 eV. That puts (+2/+1) 3.45 eV and (+1/0) 2.21 eV below HSE06's conduction-band bottom. Not all of that study's levels are settled.", "At a charge of 0, it has 3 Ge at 2.11 Å, where O had 3 Ge at 1.88 to 1.91 Å. At a charge of +1, with one unpaired electron and 66% of the atoms' spin on one S, it has 3 Ge at 2.16 Å and 1 O at 2.59 Å, where O had 3 Ge at 1.88 to 1.91 Å and 1 O at 2.42 Å.", "At a charge of +2, DD-RSH-CAM leaves a force of 2.0 eV/Å, net of any in the perfect cell, on an atom of a localised state that misses being stable by 0.17 eV, so that state might gain up to some tenths of an eV by relaxing.", "The remaining notes are on the crystal's structure and ground state.", "The crystal's relaxation began in space group Pnnm with 6 atoms in the primitive cell, and ended within 0.03 Å of the higher symmetry of space group P4_2/mnm."]}, "run_times": {"this_property": ["Our DFT code, r²SCAN DFPT permittivity and Born charges with their ground state (6 atoms, 250 k-points, further k-points of its own for the field's response): 10 s on 4 vCPUs (AMD EPYC).", "Our DFT code, RPA@r²SCAN dielectric matrix at one q-point with its ground state (6 atoms, 8 k-points, 501 empty bands, 150 eV screening cutoff): 4 s on 4 vCPUs (AMD EPYC).", "Our DFT code, DD-RSH-CAM single point (6 atoms, 200 k-points): 9 s on 16 vCPUs (AMD EPYC).", "Our DFT code, r²SCAN single point (6 atoms, 160 k-points): 4 s on 4 vCPUs (AMD EPYC).", "Our DFT code, HSE06 single point (6 atoms, 200 k-points): 8 s on 16 vCPUs (AMD EPYC).", "Our DFT code, r²SCAN single point with band energies (6 atoms, 490 k-points, bands at 4 k-points): 6 s on 4 vCPUs (AMD EPYC).", "Our DFT code, r²SCAN DFPT Γ-point phonons, permittivity and Born charges with their ground state (6 atoms, 250 k-points, further k-points of its own for the field's response): 23 s on 4 vCPUs (AMD EPYC).", "pydefect, finite-size charge corrections, 16 runs: 2 to 3 s each on 4 vCPUs (AMD EPYC), summing to 44 s.", "Its runs, timed or not, include those on the perfect crystal, and the semilocal search for the defect's structures."]}}